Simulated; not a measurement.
{"formula": "Ba2Pd12As7", "space_group": "P-3", "property": "plasma frequency and Fermi velocity", "method": {"name": "r²SCAN", "program": "The DFT code and BoltzTraP2 26.3.1", "known_error": "In our tests on 28 metals, its plasma frequencies missed the measured ones by 13% in the median and were mostly too high, most of all in the magnets Fe and FeSn, at 1.7 and 2.6 times the measured."}, "notes": ["BoltzTraP2 interpolated the bands from 2146 irreducible k-points. The sums over the Fermi surface are at 300 K, without spin–orbit coupling. The plasma frequency is Drude's, unscreened. All electrons are taken to have one mean free path λ, which isn't calculated. Correlations that make electrons heavier are left out."], "structure": {"cell": {"a": 10.155, "c": 4.237}, "sites": [["Ba", "2d", "1/3", "2/3", 0.254], ["Pd", "6g", 0.0533, 0.4315, 0.7502], ["Pd", "6g", 0.1115, 0.2469, 0.2782], ["As", "1a", 0, 0, 0], ["As", "6g", 0.1037, 0.704, 0.7546]], "relaxed_in": "r²SCAN", "starting_structure": "a calculated one from the Alexandria database"}, "values": {"plasma_frequency_eV": 2.72, "rms_fermi_velocity_1e5_m_per_s": 2.91, "resistivity_times_mean_free_path_1e-16_ohm_m2": 20.9, "lowest_plasma_frequency_eV": 2.23, "highest_plasma_frequency_eV": 3.5, "resistivity_times_mean_free_path_along_best_axis_1e-16_ohm_m2": 13.5, "resistivity_times_mean_free_path_along_worst_axis_1e-16_ohm_m2": 29.0}, "ground_state": {"method": "r²SCAN", "program": "dft", "energy_above_hull_meV_per_atom": 35, "magnetic_order": "none"}, "notes_on_the_results": {"notes": ["The plasma frequency is 2.23 eV in the ab plane and 3.50 along c, with a root mean square of 2.72. On their own k-mesh, these sums have 0.60 states per eV and atom at the Fermi level.", "The resistivity times λ is 29.0 × 10⁻¹⁶ Ω m² in the ab plane and 13.5 along c, with a harmonic mean of 20.9."]}, "run_times": {"this_property": ["r²SCAN single point with band energies, 13 runs (21 atoms, 144 k-points): from 30 s (bands at 50 k-points) to 2.5 min (bands at 536 k-points) on 16 vCPUs (Intel Xeon), summing to 20 min.", "BoltzTraP2, band interpolation and Boltzmann transport, 5 runs (21 atoms, 10 bands): from 4 s (50 irreducible k-points) to 29 s (2,146 irreducible k-points) on 4 vCPUs (AMD EPYC), summing to 49 s.", "Together these used 5.4 vCPU-hours."]}}